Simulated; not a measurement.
{"formula": "C10H8Br4N2Pt", "space_group": "Pc", "property": "refractive index and optical absorption", "method": {"name": "r²SCAN+rVV10 by independent particles, moved to HSE06's gap, without excitons, local fields, phonons or spin–orbit coupling", "program": "dft", "known_error": "In our tests on three crystals of molecules or rare-gas atoms the refractive index was 6 to 9% too high, partly because their relaxed cells are denser than the measured ones."}, "notes": ["If p, d or f levels of Pt form a band edge, spin–orbit coupling mixes them, which can brighten a weak or forbidden transition, though not one that parity forbids, and can shrink the spread between polarisations.", "The onsets rest on HSE06's gap, which is too narrow in such crystals, and leave out excitons, which lower a real edge and so take back much of that error, or reverse it. In our two tests, that gap lay 0.3 and 0.4 eV above the measured edge of absorption.", "Coordinates of k are in the reciprocal axes of the conventional cell.", "The remaining notes are on the crystal's structure and ground state.", "In a crystal of molecules, the gap in r²SCAN+rVV10 was typically 35 to 45% narrower than by G₀W₀ in our tests."], "structure": {"cell": {"a": 8.271, "b": 6.841, "c": 13.307, "beta": 114.57}, "sites": [["N", "2a", 0, 0.0296, 0], ["N", "2a", 0.0031, 0.3629, 0.1012], ["H", "2a", 0.1138, 0.3743, 0.4048], ["H", "2a", 0.1228, 0.2272, 0.7498], ["H", "2a", 0.4196, 0.2393, 0.5205], ["H", "2a", 0.4243, 0.3512, 0.7782], ["H", "2a", 0.4454, 0.0683, 0.1212], ["H", "2a", 0.4473, 0.3346, 0.1936], ["H", "2a", 0.8505, 0.1905, 0.3976], ["H", "2a", 0.8565, 0.4183, 0.6306], ["Pt", "2a", 0.7925, 0.1954, -0.0004], ["C", "2a", 0.1329, 0.2388, 0.4504], ["C", "2a", 0.1394, 0.3633, 0.7137], ["C", "2a", 0.1628, 0.1053, 0.0626], ["C", "2a", 0.1645, 0.2897, 0.1176], ["C", "2a", 0.3004, 0.1648, 0.5144], ["C", "2a", 0.3056, 0.4331, 0.7298], ["C", "2a", 0.3155, 0.0088, 0.0712], ["C", "2a", 0.3185, 0.391, 0.182], ["C", "2a", 0.9841, 0.1381, 0.4453], ["C", "2a", 0.9895, 0.4684, 0.6479], ["Br", "2a", 0.5548, 0.0202, 0.3755], ["Br", "2a", 0.5612, 0.4082, 0.0115], ["Br", "2a", 0.7921, 0.3794, 0.8374], ["Br", "2a", 0.8045, 0.0117, 0.1629]], "relaxed_in": "r²SCAN+rVV10", "starting_structure": "a measured one from the Crystallography Open Database"}, "values": {"refractive_index_at_long_wavelengths": 2.05, "electronic_permittivity": 4.19, "refractive_index_at_589_nm": 2.17, "refractive_index_at_589_nm_by_polarisation": {"nearly perpendicular to the bc plane": 2.13, "at 8° from c": 2.18, "along b": 2.21}, "birefringence_at_long_wavelengths": 0.057, "birefringence_at_589_nm": 0.085, "abbe_number": 9.3, "onset_of_direct_absorption_at_1_per_μm_eV": 3.11, "onset_above_band_gap_eV": 0.08, "onset_of_direct_absorption_at_10_per_μm_eV": 3.16, "direct_absorption_at_589_nm_per_μm": 0, "efficiency_of_an_ideal_solar_cell_0.5_μm_thick_by_direct_absorption_percent": 3.3}, "ground_state": {"method": "r²SCAN+rVV10", "program": "dft", "energy_above_hull_meV_per_atom": 223, "magnetic_order": "none"}, "notes_on_the_results": {"notes": ["Every transition is moved up by 0.84 eV, which makes the least direct gap 3.11 eV, as in HSE06. The band gap in HSE06 is 3.03 eV, and without phonons nothing is absorbed between the two.", "The transition across r²SCAN+rVV10's least direct gap, at the zone-boundary point k = (0, 0.5, 0), is weak: its Kane energy 2|p|²/m is 0.21 eV, as a mean over polarisations. The first transition at that point whose mean Kane energy is 1 eV or more lies 1.08 eV higher. But absorption is strong just above that gap, so the transition across the least direct gap doesn't describe the edge.", "Some polarisation reaches 1 per μm at 3.11 eV, and at 3.31 eV all of them do, a spread of 0.20 eV. The first polarisation lies at 5° from c and the last perpendicular to the bc plane, 85° apart.", "Up to 10 eV, the mean ε₂, smoothed by 0.1 eV, has peaks of 4.6 at 4.7 eV, 6.9 at 5.8 eV, 2.1 at 6.9 eV and 2.0 at 8.0 eV.", "Sunlight (AM1.5G) offers 1.7 mA/cm² above the band gap of 3.03 eV, of which a film 500 nm thick on a mirror, with no reflection at its front, absorbs 1.3 by direct transitions. With only the radiative loss of a perfect absorber with that gap, a film's efficiency would be 3.3%."]}, "run_times": {"this_property": ["HSE06 single point with band energies (50 atoms, 18 k-points, bands at 7 k-points): 2.0 min on 32 vCPUs (Intel Xeon).", "r²SCAN+rVV10 single point with independent-particle optics (50 atoms, 24 k-points, 261 bands, k·p interpolation between the k-points): 47 s on 16 vCPUs (Intel Xeon).", "r²SCAN+rVV10 single point with independent-particle optics (50 atoms, 24 k-points, 1 k-point for the optics, 80 empty bands): 37 s on 16 vCPUs (Intel Xeon).", "Together these used 86 vCPU-minutes."]}}